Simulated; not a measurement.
{"formula": "DyCuGe", "space_group": "P6_3mc", "property": "relaxed structure and ground state", "method": {"name": "HSEsol", "program": "our DFT code", "in_general": "The crystal is relaxed with density functional theory in our DFT code, a plane-wave PAW code, using HSEsol, a hybrid of PBEsol with a quarter of exact exchange at short range, with spin. DFT starts from a learned potential's guess (PET-MAD or PET-OMat) where that lies near the starting structure, and from the starting structure too where the guess goes far. A few collinear magnetic orders are tried wherever a moment survives, and the relaxation keeps the starting symmetry unless such an order lowers it. All this is at 0 K, for perfectly ordered crystals, without zero-point energy, spin–orbit coupling, a Hubbard U or long-range dispersion forces. Here r²SCAN relaxes each crystal first and searches its magnetic orders. HSEsol then relaxes it again on a coarser k-mesh, and its energy is corrected to the usual mesh by the change that r²SCAN shows between the two. In HSE06, where we tested it, that leaves an error of about 2 meV per atom in an insulator, and up to 20 in a metal. Where both functionals give a crystal no moments and a gap of over 0.15 eV, and r²SCAN shows that the coarser mesh displaces its structure, that is corrected in the same way.", "caveats": ["Holding 4f in the core can leave false steps in formation energy against La and Lu, which keep it in the valence. We haven't measured them in HSEsol. A frozen 4f shell overstates the lanthanides' contraction. In our r²SCAN tests against measured cells, insulators' volumes were typically 2% too large with Pr or Nd and 1 to 2% too small with Dy to Tm, against 0.5% too large with Y, La or Lu.", "HSEsol keeps HSE06's screening length, which HSE06's authors chose partly by its agreement with 13 solids' measured band gaps.", "Our PAW files hold the 4f electrons of Dy in the core, as those of a trivalent ion, so its 4f moments and levels are left out unless a method treats that shell by name."]}, "notes": ["Dy is calculated as trivalent, with its 4f electrons held in the core, so their moment and levels are left out. Its PAW file is pslibrary's, regenerated by Quantum ESPRESSO 7.5's atomic code with an added f projector that was set by agreement with VASP.", "Holding 4f in the core can leave false steps in formation energy against La and Lu, which keep it in the valence. We haven't measured them in HSEsol. A frozen 4f shell overstates the lanthanides' contraction. In our r²SCAN tests against measured cells, insulators' volumes were typically 2% too large with Pr or Nd and 1 to 2% too small with Dy to Tm, against 0.5% too large with Y, La or Lu.", "HSEsol began from r²SCAN's result, and ran on a coarser k-mesh. Its energy is corrected to the usual mesh by the change that r²SCAN shows between the two, which in a metal leaves it uncertain by 5 to 20 meV per atom."], "structure": {"cell": {"a": 4.218, "c": 7.095}, "sites": [["Dy", "2a", 0, 0, 0], ["Cu", "2b", "1/3", "2/3", 0.2155], ["Ge", "2b", "1/3", "2/3", 0.7768]], "relaxed_in": "HSEsol", "starting_structure": "a calculated one from the Materials Project", "before_relaxation": {"space_group": "P6_3mc", "cell": {"a": 4.232, "c": 7.203}, "sites": [["Dy", "2a", 0, 0, 0], ["Cu", "2b", "1/3", "2/3", 0.2139], ["Ge", "2b", "1/3", "2/3", 0.7758]]}}, "values": {"volume_Å3_per_atom": 18.22, "density_g_per_cm3": 9.07, "formation_energy_eV_per_atom": -0.814, "band_gap_eV": 0.0, "magnetic_order_without_4f_moments": "none"}, "notes_on_the_results": {"notes": ["Relaxed DyCuGe: space group P6_3mc, 6 atoms in the primitive cell, 18.22 Å³ per atom, 9.07 g/cm³", "Neighbours: Dy has 6 Cu (3 at 2.88 and 3 at 3.16 Å), 6 Ge (3 at 2.90 and 3 at 3.13 Å) and 2 Dy at 3.55 Å. Cu has 4 Ge (3 at 2.47 and 1 at 3.11 Å) and 6 Dy (3 at 2.88 and 3 at 3.16 Å). Ge has 4 Cu (3 at 2.47 and 1 at 3.11 Å) and 6 Dy (3 at 2.90 and 3 at 3.13 Å).", "Formation energy: −0.814 eV per atom, from hcp Dy (space group P6_3/mmc, with weak antiferromagnetic 5d moments in HSEsol), fcc Cu (space group Fm-3m) and Ge (space group Fd-3m).", "Magnetism: no moments. Dy's 4f moment is left out, since its 4f electrons are held in the core. No lower state with moments came from a search in r²SCAN.", "r²SCAN had relaxed the crystal to 18.71 Å³ per atom.", "Band gap (HSEsol): none, so it is a metal."]}, "run_times": {"this_calculation": ["The learned potential PET-OMat, first guess at the structure, which DFT may not use (6 atoms): 9 s on 4 vCPUs (Intel Xeon).", "Our DFT code, r²SCAN single point, 7 runs (6 atoms): from 10 s (144 k-points) to 21 s (1,008 k-points) on 4 vCPUs, summing to 1.8 min.", "Our DFT code, r²SCAN relaxation (6 atoms, 405 k-points, 7 steps): 21 s on 4 vCPUs (AMD EPYC).", "Our DFT code, HSEsol relaxation (6 atoms, 144 k-points, 7 steps): 5.0 min on 16 vCPUs (Intel Xeon).", "Together these used 89 vCPU-minutes."]}}